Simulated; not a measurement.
{"film": "amorphous In–Ga–Zn oxide (In:Ga:Zn = 2:1:3)", "defect": "one H in an oxygen vacancy", "method": "Plane-wave PAW DFT in VASP 6.6.1, with the potentials In_d, Ga_d_GW, Zn, O and H, at 450 eV, in a periodic amorphous cell of about 72 metal atoms, made self-consistent at the one k-point (¼, ¼, ¼). Each run begins with a rough one in PBEsol, which in a charged cell gives a BRMIX warning, as it starts from neutral atoms. Every run is a single point at a structure that r²SCAN relaxed in our DFT code, in a cell that a learned potential had quenched. A defect's structure is a minimum from a search about one site. It needn't be the lowest there, nor its charge the stable one. The cell has one defect for about 100 O, and a uniform background cancels any charge. Its O are matched to the perfect film's by the least movement, which also names any vacant site, and a distance from the defect is from the nearest of that site and its H. r²SCAN and LAK are meta-GGAs, and HSE06 is a screened hybrid. A shift is a core electron's binding energy, as XPS sees it, less its element's mean in the perfect cell. An initial-state shift has no hole, and is that of the depth of r²SCAN's 1s level, for the metals too. A shift with the hole comes from the cost in total energy of taking an electron from one atom's O 1s, In 3d, Ga 2p or Zn 2p shell and out of the cell, while the valence electrons relax, without spin, and the atoms and the other core electrons are held. That cost less the 1s level's depth is set against its mean over eight O, or two atoms of that metal, drawn at random from the perfect cell, and the difference is added to the initial-state shift. A defect's cell is aligned with the perfect one on the levels of the half of the atoms that lie furthest from the defect. The atoms described are any hydroxyl's O, the nearest metal to any H on metal and, where electrons are trapped, the nearby metal or pair of metals whose spheres gain most s electrons in r²SCAN. Beside an H, those must also match the metals that hold the electrons in our DFT code. If that leaves no O or no metal, the most changed one is added, which is that within 4 Å whose 1s level the defect moves most, up or down. In, Ga and Zn count as bonded to O within 2.65, 2.35 and 2.5 Å, and to H within 2.45, 2.2 and 2.25, and H to O within 1.3.", "film's_making": "The film is modelled by 7 cubic, periodic and stoichiometric cells of 162 atoms, with no surface and no hydrogen of their own. A learned potential cooled each from a melt, at 10 K/ps from 1,900 to 700 K, at no pressure. 3 more of this film's cells were dropped for beginning to crystallise. r²SCAN relaxed the cells to zero pressure, though a cube keeps a shear stress of about 1 GPa, and aged them: it put a vacancy (neutral, and +2) or a proton at each O, or a hydride beside each metal atom, relaxed, undid that and relaxed again, and kept any form that was over 0.04 eV lower with no O–O or metal–metal bond. A wider search can still find lower ones. A sputtered or ALD film isn't made so, and its structure may differ.", "known_errors": "An initial-state shift can have the wrong sign beside a defect: in our first 450 or so defects, r²SCAN's hole added 0.4 to 1.0 eV at a hydroxyl, and took 0.3 to 1.0 eV from a metal with trapped electrons, 0.2 ± 0.1 from a hydride's metal and 0.1 ± 0.2 from an O beside a vacancy. Beside a charged defect that was alone, with no free carriers, the shifts would be roughly 0.2 eV higher for each positive charge and lower for each negative one, which can be 100% of them, and that isn't added. The few drawn atoms leave the zero of the shifts with a hole unsure by about 0.04 eV, or 8% of a shift of 0.5 eV. In five defects' cells, a cutoff of 600 eV or four k-points moved r²SCAN's shifts by at most 0.01 eV, or 2% of their mean size. Between gases, such shifts were within about 5% of those of PySCF with all electrons, though each metal had only two or three gases. No larger cell was tried, and no second code has repeated a film.", "lab_check": "Against hydroxyls' measured O 1s shifts in eight crystalline hydroxides and oxyhydroxides, r²SCAN's were 14% (0.16 eV) off on average, mostly too small, which passes our bar of 25%. LAK's and HSE06's were 12% off. In amorphous InGaZnO₄, ZnGa₂O₄ and ZnAl₂O₄, seven separations of O 1s from a metal's line, less the same in that metal's own oxide, were 92% (0.23 eV) off in r²SCAN, which misses that bar, though the sources themselves scatter by 0.1 to 0.3 eV. The shifts of metal–metal bonds in GaSe and InSe had the right sign and were 33% too small, but are too few for a test. No shift at a vacancy or a hydride was checked.", "series": "XPS shifts: single H atoms in oxygen vacancies in amorphous In–Ga–Zn oxide (In:Ga:Zn = 2:1:3)", "cell": {"name": "cell 2, site 155", "atoms_with_no_defect": "In24 Ga12 Zn36 O90", "side_Å": 12.63, "film's_density_g/cm³": 6.06}, "charge": "+1", "hydrogen_is": "H on metal", "metals_about_the_vacant_site_in_the_perfect_film": "InGaZn2", "atoms_within_4_Å_of_the_defect_or_described_below,_by_their_numbers_in_this_cell,_xyz_in_Å": "the vacant site: 0.04 -0.21 0.11; H 161: 0.00 0.00 0.00; Ga 30: 0.70 0.50 -1.45; Zn 60: -0.10 0.97 1.76; Zn 64: -2.17 -0.69 -0.78; In 14: 1.25 -2.07 1.37; O 82: 0.69 2.34 -1.30; O 151: 0.78 -0.53 2.79; O 83: 2.53 0.27 -1.35; O 146: -2.23 0.99 -1.60; O 103: 1.05 -2.92 -0.45; O 113: -0.85 -2.60 1.68; O 136: 0.18 -0.07 -3.11; O 128: -1.66 -2.32 -1.50; O 78: -2.03 1.37 2.05; Zn 70: -1.26 2.82 -1.09; O 133: 1.17 2.35 2.09; O 84: -3.24 -1.14 0.74; In 13: -0.85 -3.75 -0.23; O 99: 3.37 -1.74 1.15; Zn 37: -0.61 -1.96 3.51; In 1: 3.07 2.26 -0.74", "atoms": [{"line": "O 1s of atom 151", "is": "the most changed O within 4 Å", "neighbours_(and_how_many_O_each_metal_has)": "Ga at 1.93 Å (4 O), Zn at 2.02 Å (3 O), Zn at 2.13 Å (4 O), In at 2.14 Å (5 O)", "from_the_defect_Å": 2.79, "in_the_perfect_film": "Ga at 1.88 Å (4 O), Zn at 2.07 Å (4 O), Zn at 2.10 Å (4 O), In at 2.17 Å (6 O)", "moved_from_there_Å": 0.1, "initial-state_shift_in_r²SCAN_eV": 0.76, "of_which_the_change_from_the_perfect_film_eV": 0.28, "shift_with_the_hole_eV": {"r²SCAN": 0.72, "LAK": 0.75, "HSE06": 0.77}}, {"line": "Ga 2p of atom 30", "is": "the nearest metal to an H on metal", "neighbours": "O at 1.83, 1.85 and 1.85 Å; H at 1.68 Å; nearest metal In at 3.04 Å", "from_the_defect_Å": 1.68, "in_the_perfect_film": "O at 1.84, 1.85, 1.85 and 1.86 Å; nearest metal Zn at 2.99 Å", "moved_from_there_Å": 0.07, "initial-state_shift_in_r²SCAN_eV": 0.52, "of_which_the_change_from_the_perfect_film_eV": 0.44, "shift_with_the_hole_eV": {"r²SCAN": 0.34, "LAK": 0.34, "HSE06": 0.37}}], "other_atoms_within_4_Å": {"columns": "the atom (and its neighbours), its distance from the defect in Å, its initial-state shift in r²SCAN, and the change in that from the perfect film, in eV", "rows": ["Zn 60 (3 O and 1 H, was 4 O) 2.01 1.14 0.61", "Zn 64 (3 O, was 4 O) 2.41 0.78 0.81", "In 14 (5 O, was 6 O) 2.55 0.52 0.25", "O 82 (In2GaZn) 2.77 0.18 0.03", "O 83 (In2Ga) 2.88 0.31 0.08", "O 146 (InZn3) 2.92 0.21 0.23", "O 103 (In2Ga) 2.95 -0.25 0.21", "O 113 (In2Zn2) 2.99 0.09 0.24", "O 136 (GaZn2) 3.12 0.42 0.05", "O 128 (In2Zn, was In2Zn2) 3.15 -0.17 0.15", "O 78 (InGaZn2) 3.19 0.79 0.13", "Zn 70 (5 O) 3.28 0.23 0.02", "O 133 (Zn3) 3.35 -0.14 0.01", "O 84 (InGaZn2) 3.46 0.39 0.19", "In 13 (5 O) 3.67 0.09 0.07", "O 99 (In2GaZn) 3.81 0.85 0.07", "Zn 37 (4 O) 3.88 0.34 0.31", "In 1 (6 O) 3.88 0.45 0.02"]}, "initial-state_shifts_in_r²SCAN_of_the_cell's_89_O": {"mean_change_from_the_perfect_film_of_the_12_within_4_Å_eV": 0.14, "greatest_eV": {"here": 0.85, "at_the_same_sites_in_the_perfect_film": 0.79}, "number_over_+0.8_eV": {"here": 2, "at_the_same_sites_in_the_perfect_film": 0}}, "rough_addition_to_the_shifts_beside_the_defect_if_it_were_alone,_with_no_background_or_free_carriers,_as_a_point_charge_in_the_film's_calculated_static_permittivity_eV": 0.18, "mean_seconds_for_one_hole_on_16_vCPUs,_with_the_last_two_starting_from_r²SCAN's_orbitals": {"the start in PBEsol": 242, "r²SCAN": 452, "LAK": 560, "HSE06": 2808}, "run_times": ["r²SCAN ground state, with core levels and field gradients, in VASP, 2 runs (162 atoms): 378 to 1,687 s each on 16 vCPUs (AMD EPYC, Intel Xeon).", "single points with a core hole in r²SCAN, then LAK, then HSE06, in VASP, 2 runs (162 atoms): 4,043 to 4,084 s each on 16 vCPUs (AMD EPYC, Intel Xeon).", "LAK ground state, with core levels and field gradients, in VASP (162 atoms): 424 s on 16 vCPUs (AMD EPYC).", "HSE06 ground state, with core levels and field gradients, in VASP (162 atoms): 2,755 s on 16 vCPUs (AMD EPYC)."]}